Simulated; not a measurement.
{"formula": "NaBiCd2O4", "space_group": "I-4m2", "property": "orbital make-up of the electronic states", "method": {"name": "r²SCAN, with Löwdin's projections of the states", "program": "our DFT code", "known_error": "In our tests on 61 crystals, our DFT code and VASP agreed within 0.05 eV on a centre and 1 point on a share nine times in ten, but another choice of orbitals often changes a share by 10 to 60% of itself, and typically moves a centre by 0.1 eV, or by 0.3 for an early metal's d and 0.7 for a metal's p."}, "notes": ["Our DFT code projects the states on free atoms' orbitals, made orthogonal by Löwdin's method, and our own script averages over energy, so counts and shares are approximate.", "A shell's centre is the mean energy of the middle 80% of its filled states, over all its element's atoms, and its marks are the means around their 10% and 90% points. Its count includes its share of the bonds, so a formally empty shell has one too.", "What a shell has below the lowest energy that is counted, as in the 2s bands of N, O and F, is left out, so its count can be short.", "In our tests against measurement (in arXiv:1505.05245 and arXiv:2007.11150), r²SCAN put the d states of Zn and Cd 1.6 to 3.2 eV too high.", "Energies are from the valence-band top, and states are counted down to −12 eV, or −17 for Bi 6s and Cd 4d. A shell may have gaps between its marks, so its centre is a mean and needn't be a level. Weight in a distant band can pull a mark far out, and the centre too.", "The shares of the highest filled and the lowest empty state are means over any states that are degenerate with them. Those within 0.3 eV can differ, since a flatter band nearby can outweigh that state.", "The rest of the states lies in shells that aren't named, such as most elements' outer s, or in no orbital, as between the atoms. Most metals' empty p shells aren't projected on, so their neighbours' counts and shares take in part of that weight.", "These states are calculated without spin–orbit coupling, which would split Bi 6p, and could mix or swap the make-up of the band edges.", "The remaining notes are on the crystal's structure and ground state.", "The ground state's two gaps alone don't show whether spin–orbit coupling has inverted the bands.", "The gap of an oxide of Zn, Cd, In or tetravalent Sn in r²SCAN is often half the real one.", "With spin–orbit coupling a gap in r²SCAN is usually too narrow, unless the bands are inverted, so it needn't be nearer the real one than the gap without."], "structure": {"cell": {"a": 4.823, "c": 9.34}, "sites": [["Na", "2a", 0, 0, 0], ["Bi", "2c", 0, 0.5, 0.25], ["Cd", "2b", 0, 0, 0.5], ["Cd", "2d", 0, 0.5, 0.75], ["O", "4e", 0, 0, 0.2559], ["O", "4f", 0, 0.5, 0.5026]], "relaxed_in": "r²SCAN", "starting_structure": "a calculated one from the Alexandria database"}, "values": {"filled_shells": {"Bi 6s": {"electrons_per_atom": 1.8, "centre_eV": -9.61, "lower_mark_eV": -11.6, "upper_mark_eV": -1.6}, "Bi 6p": {"electrons_per_atom": 1.4, "centre_eV": -4.86, "lower_mark_eV": -7.2, "upper_mark_eV": -2.7}, "Cd 4d": {"electrons_per_atom": 9.9, "centre_eV": -8.18, "lower_mark_eV": -8.6, "upper_mark_eV": -7.0}, "O 2p": {"electrons_per_atom": 5.2, "centre_eV": -3.35, "lower_mark_eV": -6.4, "upper_mark_eV": -1.7}}, "shares_within_0.3_eV_of_the_valence_band_top_percent": {"O 2p": 71, "Bi 6s": 20, "Bi 6p": 4, "Cd 4d": 2, "the rest": 3}, "shares_within_0.3_eV_of_the_conduction_band_bottom_percent": {"Bi 6p": 77, "O 2p": 8, "Bi 6s": 1, "the rest": 15}, "shares_of_the_highest_filled_state_percent": {"O 2p": 74, "Bi 6s": 21, "Cd 4d": 2, "the rest": 2}, "shares_of_the_lowest_empty_state_percent": {"Bi 6p": 82, "O 2p": 3, "the rest": 15}}, "ground_state": {"method": "r²SCAN", "program": "our DFT code", "energy_above_hull_meV_per_atom": 58, "magnetic_order": "none"}, "run_times": {"this_property": ["Our DFT code, r²SCAN single point with density of states (8 atoms, 6×6×6 k-mesh, 13×13×13 k-mesh for the density of states): 24 s on 16 vCPUs (Intel Xeon)."]}}